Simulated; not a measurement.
{"property": "adsorption energy", "adsorbate": "Ru(C6H6)(chd)", "adsorbate_name": "(benzene)(1,3-cyclohexadiene)ruthenium", "adsorbate_formula": "C12H14Ru", "surface": "bare RuAl(110)", "series": ["Adsorption of compounds of Ru on bare RuAl(110), changing the ligands"], "definition": "The energy of the slab with one adsorbate, less those of the relaxed clean slab and the free adsorbate, so that a negative one means binding. It has no zero-point, thermal or spin–orbit term.", "method": "Plane-wave PAW DFT, with a dipole correction and Gaussian smearing of 0.2 eV, extrapolated to none. r²SCAN+rVV10 relaxed the slabs at a cutoff of 570 eV with a shifted 2×2 mesh, and their energies are single points with a Γ-centred 3×3 mesh. rev-vdW-DF2 and vdW-DF2 each relaxed the lowest structure and its references again, with no search of its own (so a looser form may be lower in it) and with the slab scaled to its own lattice, at 510 eV (570 for vdW-DF2). The free adsorbate is in a box, at Γ with 0.01 eV of smearing, relaxed from a conformer that the learned potential OrbMol chose. The DFT code's cutoffs are the middle of a smooth edge, and its single points have its search for lower electronic states. The slab's runs have no spin, though r²SCAN+rVV10 would lower the clean one's free energy at this smearing by 0.04 eV by making it magnetic, which is probably an artefact.", "slab": "The slab was cut from the bulk crystal, with 4 atomic layers. The lowest 2 are held at the bulk's places. Its cell has 32 Ru and 32 Al, and one adsorbate on one side, which is 1.00 per nm².", "search": "The learned potential PET-MAD with D3 and another learned potential proposed poses from 240 starts and 48 further moves. DFT took a few steps in 17 trials, and went on to relax 4. The search was for the whole molecule, and didn't look for its reactions, whose products may lie much lower. A further search with PET-MAD, from 80 more starts, let the molecule's ligands slip on its metal, and DFT's trials include its best whole poses. Starts were put in contact, so a barrier may lie between the gas and a structure here.", "known_errors": "Against 16 measured energies of NH₃ and small organic molecules on Cu, Ag, Au and Pt, r²SCAN+rVV10 failed our check. It missed them by 0.22 eV on average (31% of their mean), always binding too strongly, and changes between like cases by 0.22 eV (42%). The other methods' errors in the energies were 11% in rev-vdW-DF2, 34% in vdW-DF2 and 55% in RPBE (4 cases). None of those adsorbates had Ru. Against the RPA on its own structures, on Cu, Ru, Mo and TiN, r²SCAN+rVV10 bound molecules more strongly by 0.42 eV on average (44%, in 38 cases), and atoms and radicals by 0.45 eV (12%, in 17). rev-vdW-DF2 did so by 21% and 13%. In 70 random cases, two searches that were at least as thorough as this one differed by over 0.05 eV in five (by up to 1.2 eV, or about 50%), and in a sixth only one of them found a minimum with the molecule whole. So a lower structure is missed in a few per cent or more. In 25 cases, 1.3 to 2 times the area moved the energy by 0.02 eV on average (1%), and 0.19 at most. On ten metallic faces two more held layers moved CO's and O's energies by 0.06 eV on average (2%), and by 0.13 at most.", "notes": ["A ligand has slipped or loosened, so that 4 of the molecule's 10 Ru–C bonds are still near a normal length."], "doubts": ["Some of these results are doubtful; see the notes after them."], "adsorption_energy_eV": {"r²SCAN+rVV10": -3.24, "rev-vdW-DF2": -2.86, "vdW-DF2": null}, "why_null": {"vdW-DF2": "It didn't keep this form in that functional. It is split into C6H8Ru (bonded to the surface's Al and Ru) and C6H6 (with no bond to the surface). Within the adsorbate 8 Ru–C bonds opened."}, "agreement": "The 2 functionals agree on the sign. They span 0.38 eV, or 12% of r²SCAN+rVV10's value.", "lower_product_from_another_start": {"about": "So in r²SCAN+rVV10 the whole adsorbate is at best metastable. The barrier to this wasn't calculated and may be high, and other products may lie lower.", "binding": "It is split into C12H13Ru (bonded to the surface's Al and Ru) and H (bonded to the surface's Ru). Within the adsorbate 3 Ru–C and 1 C–H bonds opened.", "energy_from_the_same_zero_eV": {"r²SCAN+rVV10": -3.42, "rev-vdW-DF2": -2.97, "vdW-DF2": -1.1}}, "in_r²SCAN+rVV10": {"geometry": {"about": "A bond here is a distance within 0.4 Å of the sum of two covalent radii, or 0.3 Å with H.", "binding": "Its Ru is bonded to 2 Al and 2 Ru of the surface; 4 of its C are each bonded to 1 Ru of the surface; 2 of its C are each bonded to 1 Al and 1 Ru of the surface. Within the adsorbate 6 Ru–C bonds opened.", "bonds_to_the_surface": {"adsorbate Ru (which had bonds to 10 C) to surface Ru": {"ang": [2.35, 3.02], "bond_index_ICOBI": [0.79, 0.26]}, "adsorbate Ru (which had bonds to 10 C) to surface Al": {"ang": [2.55, 2.58], "bond_index_ICOBI": [0.33, 0.3]}, "adsorbate C (which had bonds to 2 C, 1 H and 1 Ru) to surface Ru": {"ang": [2.19, 2.22, 2.23, 2.27, 2.28, 2.32], "bond_index_ICOBI": [0.46, 0.45, 0.46, 0.36, 0.33, 0.31]}, "adsorbate C (which had bonds to 2 C, 1 H and 1 Ru) to surface Al": {"ang": [2.22, 2.25], "bond_index_ICOBI": [0.29, 0.29]}}, "height_of_its_lowest_Ru_over_the_outermost_Al_and_Ru_ang": 1.81, "its_most_changed_bonds_free_and_adsorbed_ang": {"Ru–C": [[2.213, 4.151], [2.24, 4.023], [2.158, 3.659], [2.214, 3.333]], "C–C": [[1.413, 1.523], [1.423, 1.49], [1.42, 1.468], [1.418, 1.452]], "C–H": [[1.082, 1.098], [1.083, 1.097], [1.081, 1.091], [1.084, 1.09]]}, "largest_move_in_the_slab_but_for_H_ang": {"Ru": 0.28}, "shortest_distance_to_its_periodic_images_ang": 2.42}, "parts_of_the_energy_eV": {"straining_the_slab": 0.83, "straining_the_adsorbate": 6.5, "between_its_periodic_images_without_the_slab": -0.04, "joining_the_two_in_those_shapes": -10.53}, "rVV10's_term_within_the_whole_eV": -1.16, "bader_charges_e": {"net_on_the_adsorbate's_atoms": -1.58, "at_its_closest_bonds_before_and_after": {"adsorbate Ru (which had bonds to 10 C)": [0.68, -0.15], "surface Ru": [-1.84, -1.58], "adsorbate C (which had bonds to 2 C, 1 H and 1 Ru)": [-0.09, -0.11], "surface Al": [1.72, 1.99]}}, "dipole_of_the_free_adsorbate_debye": 1.5, "work_function_clean_and_covered_eV": [4.82, 3.62], "d_band_centre_of_the_clean_site_from_the_fermi_level_eV": {"Ru": -0.92}, "other_relaxed_structures": [{"binding": "Its Ru is bonded to 1 Al of the surface; 4 of its C are each bonded to 1 Ru of the surface; 2 of its H are each bonded to 1 Ru of the surface; 2 of its C are each bonded to 1 Al and 1 Ru of the surface. Within the adsorbate 4 Ru–C bonds opened.", "closest_bonds": ["adsorbate Ru (which had bonds to 10 C) to surface Al, 2.36 Å", "adsorbate C (which had bonds to 2 C, 1 H and 1 Ru) to surface Ru, 2.22 Å"], "energy_from_the_same_zero_eV": -2.84}, {"binding": "Its Ru is bonded to 2 Al and 2 Ru of the surface; 4 of its C are each bonded to 1 Ru of the surface; 1 of its C is bonded to 2 Ru of the surface; 3 of its H are each bonded to 1 Ru of the surface. Within the adsorbate 3 Ru–C bonds opened.", "closest_bonds": ["adsorbate Ru (which had bonds to 10 C) to surface Al, 2.57 Å", "adsorbate C (which had bonds to 2 C, 1 H and 1 Ru) to surface Ru, 2.13 Å"], "energy_from_the_same_zero_eV": -2.48}], "structure": {"about": "In Å, from the slab's nearest atom, with z along the outward normal.", "cell_ang": [[11.907, 0.0, 0.0], [-5.954, 8.42, 0.0], [0.0, 0.0, 27.0]], "adsorbate": ["Ru -3.03 2.51 1.67", "C -0.15 3.53 2.26", "C 0.98 2.79 1.71", "C 0.93 1.27 1.70", "C -0.31 0.62 2.07", "C -1.38 1.42 2.69", "C -1.22 2.82 2.92", "H 0.09 4.50 2.69", "H 1.96 3.18 2.01", "H 1.85 0.80 2.07", "H -0.22 -0.37 2.51", "H -2.01 0.86 3.38", "H -1.61 3.27 3.82", "C -4.72 5.15 2.93", "C -4.24 4.21 4.04", "C -4.07 2.80 3.53", "C -4.99 2.31 2.56", "C -6.10 3.20 2.12", "C -5.97 4.61 2.27", "H -4.90 6.16 3.32", "H -3.89 5.24 2.22", "H -3.31 4.59 4.47", "H -4.98 4.20 4.85", "H -3.68 2.09 4.27", "H -5.24 1.25 2.56", "H -7.08 2.77 2.29", "H -6.89 5.13 2.54"], "nearest_atoms_of_the_slab": ["Ru 0.00 0.00 0.00", "Ru -0.02 4.06 0.11", "Al 1.46 2.06 -0.33", "Ru -6.07 4.21 0.08", "Ru -3.00 4.09 -0.06", "Al -4.68 2.03 -0.21", "Al -1.49 1.99 -0.32", "Ru 2.89 4.20 -0.19", "Ru 2.93 -0.06 -0.12", "Al -7.52 2.08 -0.21", "Al -4.53 6.24 -0.19", "Al -7.53 6.32 -0.16", "Ru -3.09 0.05 -0.07", "Ru -6.08 -0.11 -0.19", "Al -1.56 6.21 -0.14", "Al 1.41 6.27 -0.15"]}}, "as_the_other_functionals_relaxed_it": {"rev-vdW-DF2": {"lattice_longer_by_percent": 0.5, "bond_from_its_Ru_to_Ru_ang": 2.38}}, "orbital_levels_from_the_vacuum_eV": {"about": "An empty level within 1.2 eV of the vacuum is left out.", "r²SCAN+rVV10": {"free_adsorbate": {"highest_filled": -4.54}}}, "notes_on_the_results": {"doubts": ["It counts as whole, but has 6 Ru–C bonds stretched by over 18%, and so has gone part of the way to a reaction."]}, "runs_below": "They are those on the slab with its adsorbate, and any that ran out of memory. The references' had like inputs, and are left out with their warnings. The first steps were stopped after six on purpose, which the DFT code can call a failure.", "run_times": ["relaxations with a learned potential, and not DFT (91 atoms): 36 s on one shared H100.", "search for poses with the learned potential PET-MAD-S 1.6.0 and D3, 2 runs (91 atoms): 1,374 to 1,684 s each on 16 vCPUs (AMD EPYC).", "r²SCAN+rVV10 first steps from several poses in the DFT code, 5 runs (91 atoms): 331 to 788 s each on 8 vCPUs (AMD EPYC, Intel Xeon).", "r²SCAN+rVV10 relaxation, 4 runs (91 atoms): 174 to 469 s each on 8 vCPUs (AMD EPYC).", "r²SCAN+rVV10 single point, 4 runs (91 atoms): 335 to 858 s each on 8 vCPUs (AMD EPYC, Intel Xeon).", "rev-vdW-DF2 relaxation, 2 runs (91 atoms): 226 to 353 s each on 8 vCPUs (AMD EPYC, Intel Xeon).", "rev-vdW-DF2 single point, 2 runs (91 atoms): 83 to 134 s each on 8 vCPUs (AMD EPYC, Intel Xeon).", "vdW-DF2 relaxation, 2 runs (91 atoms): 615 to 2,290 s each on 8 vCPUs (AMD EPYC, Intel Xeon).", "vdW-DF2 single point, 2 runs (91 atoms): 90 to 190 s each on 8 vCPUs (AMD EPYC, Intel Xeon)."]}